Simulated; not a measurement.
{"formula": "La[B(OH)4](SO4)·H2O", "space_group": "P-1", "property": "spin–orbit splittings at the band edges", "method": {"name": "r²SCAN with spin–orbit coupling", "program": "dft", "known_error": "In our tests on 11 semiconductors with no atom heavier than tellurium, r²SCAN's split-off energies were typically 5% under the measured ones (in Carrier and Wei, arXiv:cond-mat/0403409), while its gaps are usually too narrow, and its spin splittings have had only one test against measurement (Sakano et al., arXiv:1205.3005)."}, "notes": ["The bands, and so the gap, were made self-consistent with spin–orbit coupling, with no atom moved.", "The crystal has an inversion, which with time reversal keeps every level twofold, so no band's spins are split.", "Coordinates of k are in the reciprocal axes of the conventional cell.", "The remaining notes are on the crystal's structure and ground state.", "The gap in r²SCAN+rVV10 is typically 20 to 30% too narrow, by our tests."], "values": {"r²SCAN_gap_without_the_coupling_eV": 5.74, "r²SCAN_gap_with_the_coupling_eV": 5.7, "valence_top_at": "zone-boundary point k = (0, 0.5, 0)", "conduction_bottom_at": "zone-boundary point k = (0.5, 0, 0)", "valence_spin_splitting_meV": 0, "valence_spin_splitting_coefficient_α_eV_Å": 0, "conduction_spin_splitting_meV": 0, "conduction_spin_splitting_coefficient_α_eV_Å": 0}, "structure": {"cell": {"a": 6.281, "b": 6.808, "c": 8.569, "alpha": 81.69, "beta": 77.11, "gamma": 87.08}, "sites": [["La", "2i", 0.099, 0.1916, 0.2678], ["H", "2i", 0.0193, 0.7483, 0.0723], ["H", "2i", 0.162, 0.4118, 0.8989], ["H", "2i", 0.2857, 0.0685, 0.803], ["H", "2i", 0.3541, 0.5207, 0.6867], ["H", "2i", 0.4396, 0.7784, 0.9885], ["H", "2i", 0.4634, 0.1869, 0.489], ["B", "2i", 0.3998, 0.7857, 0.7563], ["S", "2i", 0.2376, 0.7224, 0.3159], ["O", "2i", 0.0965, 0.8348, 0.4399], ["O", "2i", 0.1072, 0.2872, 0.9653], ["O", "2i", 0.1321, 0.5372, 0.3106], ["O", "2i", 0.2342, 0.9455, 0.7827], ["O", "2i", 0.246, 0.8556, 0.1592], ["O", "2i", 0.2636, 0.6193, 0.7445], ["O", "2i", 0.4255, 0.1712, 0.3877], ["O", "2i", 0.4561, 0.6891, 0.349], ["O", "2i", 0.4789, 0.2547, 0.1153]], "relaxed_in": "r²SCAN+rVV10", "starting_structure": "a calculated one from the Open Quantum Materials Database"}, "ground_state": {"method": "r²SCAN+rVV10", "program": "dft", "energy_above_hull_meV_per_atom": 0, "magnetic_order": "none"}, "notes_on_the_results": {"notes": ["Without the coupling, neither edge is a threefold level that lies clear of the other bands, so no split-off energy is given."]}, "run_times": {"this_property": ["r²SCAN single point, 2 runs (36 atoms): 5 s (30 k-points) and 12 s (120 k-points) on 16 vCPUs (AMD EPYC).", "r²SCAN single point with band energies, 2 runs (36 atoms, 30 k-points): 9 s (bands at 54 k-points) and 11 s (bands at 111 k-points) on 16 vCPUs (AMD EPYC).", "r²SCAN+SOC single point with band energies (36 atoms, 30 k-points, with a search for the band edges over many further k-points): 34 s on 16 vCPUs (Intel Xeon).", "Together these used 19 vCPU-minutes."]}}